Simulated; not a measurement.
{"formula": "Sc3SnCN", "space_group": "P-3m1", "property": "magnetic ground state among collinear orders", "method": {"name": "r²SCAN", "program": "dft", "known_error": "On metals with no moment on V to Ni or in an f shell in our tests, it told rightly whether a magnet has a net moment or is an antiferromagnet in 4 of 7, gave moments to 7 of 18 that have no magnetic order, and made weak magnets' moments several times too large. Its competing phases and elements may have used any of our builds. Put on one zero, their energies agreed within 0.13 meV per atom in nine of ten, but about one magnetic run in fifty ended in another state."}, "notes": ["The moments are spins alone, and a site's is that within a sphere whose radius is about 0.4 of its atom's shortest bond.", "The values with spin–orbit coupling rest on a further run, with no atom moved and the spins started along c. All the others leave it out."], "caution": "Some of these results are doubtful; see the notes after them.", "structure": {"cell": {"a": 3.298, "c": 20.179}, "sites": [["Sc", "1a", 0, 0, 0], ["Sc", "1b", 0, 0, 0.5], ["Sc", "2d", "1/3", "2/3", 0.1213], ["Sc", "2d", "1/3", "2/3", 0.3739], ["Sn", "2c", 0, 0, 0.2438], ["C", "2d", "1/3", "2/3", 0.5715], ["N", "2d", "1/3", "2/3", 0.9343]], "relaxed_in": "r²SCAN", "starting_structure": "a calculated one from the Open Quantum Materials Database"}, "values": {"magnetic_order": "ferromagnetic", "kind_of_order_is_decided_in_this_method": false, "net_moment_μB_per_formula_unit": 0.16, "magnetisation_T": 0.019, "site_moments_μB": {"C": 0.1}, "spin_polarisation_at_fermi_level_percent": -32, "with_spin_orbit": {"net_spin_moment_μB_per_formula_unit": 0.14}, "without_it_on_the_same_k_points": {"net_spin_moment_μB_per_formula_unit": 0.14}, "list_of_orders": [{"order": "parallel spins", "energy_meV_per_magnetic_atom": 0}, {"order": "no moments", "energy_meV_per_magnetic_atom": 3.4}]}, "ground_state": {"method": "r²SCAN", "program": "dft", "energy_above_hull_meV_per_atom": 80}, "notes_on_the_results": {"notes": ["By their coarse meshes of k-points, the list's energies can be several meV off.", "The polarisation is averaged over about 0.1 eV, and is negative since it favours the minority spin.", "The magnetic order is undecided, since no order with opposed spins was tried. The values are for parallel spins. DFT often gives a metal weak moments that the real one lacks, so this one's may not be real.", "This is the lowest state found from two collinear starts. The list's distances and energies, per C, are from rougher runs with fewer k-points, on the structure relaxed from parallel spins. With the full k-points, and relaxed only where that promised a gain, the best other state lies 3.4 meV per C higher."]}}